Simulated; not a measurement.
{"material": "monolayer MoSe₂ on Mg(0001)", "family": "contacts to monolayer semiconductors", "design": {"channel": "MoSe2", "contact": "Mg", "face": null}, "system": "monolayer MoSe₂ on Mg(0001)", "channel": "MoSe₂", "contact": "Mg", "contact_structure": "hcp", "contact_face": "(0001)", "method": "One unstrained sheet on a slab of the contact, relaxed in r²SCAN+rVV10 by our DFT code, with 0.1 eV of Gaussian smearing, from a structure that the learned potential PET-MAD had chosen and relaxed. The free sheet's HSE06 band edges, with spin–orbit shifts from r²SCAN in VASP, are placed by the electrostatic potential at the sheet's innermost atoms. The values are the cells' weighted mean.", "check_against_measurements": {"summary": "Against published spectra of 18 monolayers on clean conductors (such as those of Bruix et al.), hole barriers were 0.20 eV off (root mean square, and 0.64 at worst), and the change from one channel to another 0.13 eV off, while three monolayer transistors' electron barriers (Xing et al. and Liu et al.) were 0.16 to 0.63 eV under the calculated ones. The change from one contact to another is much less sure: in those spectra it was 0.23 eV off, no better than predicting no change (0.20), and in devices, mostly of thicker flakes that were calculated as one sheet, it was 0.34 eV off against 0.42, a gain that rests on one laboratory's series, with only 5 of 14 large calculated changes measured at half their size or more. One more measured contact gave no result, as its relaxation didn't settle. A later comparison, with one spectrum each of MoSSe, WSSe, PtTe₂, phosphorene, arsenene and PbI₂ (such as that of Sakano et al.), was worse: their hole barriers were 0.38 eV off (0.73 for phosphorene), and a change of channel 0.41 eV, against 0.73 for predicting none. Beyond those, only the dichalcogenides of Mo and W, PtSe₂, InSe and GaSe were compared. The other properties, the metallic compounds and most of the other contacts weren't.", "properties": {"electron barrier": {"bar": "missed, with an error of 0.23 eV in a change of contact in spectra, against 0.20 for predicting no change, though it met the bar in devices and, over all the spectra, for a change of channel", "least_change_taken_as_resolved": "0.45 eV"}, "hole barrier": {"bar": "missed, with an error of 0.23 eV in a change of contact in spectra, against 0.20 for predicting no change, though it met the bar in devices and, over all the spectra, for a change of channel", "least_change_taken_as_resolved": "0.45 eV"}}, "failed": {"a barrier's change between two contacts, against spectra": "an error in a change of 0.23 eV, against a bar of 0.40 and 0.20 for predicting no change, though it beat that against devices"}}, "limits": "This is an ideal, clean and static contact to an undoped sheet, unlike a metal that is evaporated straight onto one. The free sheet's edges are moved rigidly, which leaves out the contact's screening of the gap and the mixing of their states. Barriers read from transistors can be far lower. Only pure Fe, Co and Ni have spin, and no charge density wave is looked for. The sheet can shift one thin slab's work function by up to about 0.3 eV.", "definitions": "The electron barrier is the sheet's conduction edge less the Fermi level, and the hole barrier the Fermi level less its valence edge. The spacing is between the two facing planes of atoms. The work of separation parts the two without letting either relax.", "free_sheet": {"structure": "2H", "lattice_A": [3.304, 3.304], "ionisation_energy_eV": 5.622, "electron_affinity_eV": 3.817}, "values": {"electron_barrier_eV": 0.584, "hole_barrier_eV": 1.221, "work_function_of_slab_underside_eV": 3.96, "vacuum_level_change_on_adding_sheet_eV": 0.453, "rigid_work_of_separation_J_per_m2": 0.433, "spacing_between_outer_planes_A": 2.817}, "cells": [{"contact_thickness": "4 planes", "contact_strains": [0.0001, 0.0001], "area_A2": 113.42, "weight": 0.5, "values": {"electron_barrier_eV": 0.572, "hole_barrier_eV": 1.233, "work_function_of_slab_underside_eV": 3.968, "vacuum_level_change_on_adding_sheet_eV": 0.431, "rigid_work_of_separation_J_per_m2": 0.426, "spacing_between_outer_planes_A": 2.825}, "largest_force_eV_per_A": 0.004, "structure_from_learned_potential": {"cell_A": [[0.0, 11.444, 0.0], [-9.911, -5.722, 0.0], [0.0, 0.0, 27.9]], "symbols": ["Mo", "Se", "Se", "Mo", "Se", "Se", "Mo", "Se", "Se", "Mo", "Se", "Se", "Mo", "Se", "Se", "Mo", "Se", "Se", "Mo", "Se", "Se", "Mo", "Se", "Se", "Mo", "Se", "Se", "Mo", "Se", "Se", "Mo", "Se", "Se", "Mo", "Se", "Se", "Mg", "Mg", "Mg", "Mg", "Mg", "Mg", "Mg", "Mg", "Mg", "Mg", "Mg", "Mg", "Mg", "Mg", "Mg", "Mg", "Mg", "Mg", "Mg", "Mg", "Mg", "Mg", "Mg", "Mg", "Mg", "Mg", "Mg", "Mg", "Mg", "Mg", "Mg", "Mg", "Mg", "Mg", "Mg", "Mg", "Mg", "Mg", "Mg", "Mg", "Mg", "Mg", "Mg", "Mg", "Mg", "Mg", "Mg", "Mg", "Mg", "Mg", "Mg", "Mg"], "positions_A": [[-12.068, 1.986, 19.234], [-12.061, 3.894, 20.9], [-12.065, 3.894, 17.595], [-8.76, 1.986, 19.225], [-8.754, 3.891, 20.889], [-8.764, 3.889, 17.569], [-10.407, 4.845, 19.232], [-10.409, 6.754, 20.894], [-10.404, 6.753, 17.576], [-12.057, 7.713, 19.23], [-12.066, 9.62, 20.892], [-12.059, 9.612, 17.569], [-7.11, 4.851, 19.22], [-7.114, 6.753, 20.89], [-7.112, 6.77, 17.569], [-8.762, 7.714, 19.227], [-8.761, 9.62, 20.892], [-8.759, 9.628, 17.571], [-10.414, 10.572, 19.227], [-10.411, 12.477, 20.893], [-10.424, 12.475, 17.575], [-3.807, 4.85, 19.226], [-3.812, 6.755, 20.895], [-3.811, 6.762, 17.584], [-5.464, 7.714, 19.231], [-5.459, 9.62, 20.898], [-5.453, 9.627, 17.592], [-7.108, 10.579, 19.23], [-7.105, 12.485, 20.891], [-7.102, 12.481, 17.571], [-3.802, 10.575, 19.236], [-3.803, 12.486, 20.895], [-3.792, 12.478, 17.587], [-5.453, 13.441, 19.226], [-5.46, 15.345, 20.888], [-5.451, 15.345, 17.564], [-0.02, 0.063, 14.795], [-0.78, 3.098, 14.793], [-3.104, 0.89, 14.794], [-5.346, -1.353, 14.787], [-7.597, -3.55, 14.803], [-1.478, 6.193, 14.792], [-3.809, 3.955, 14.784], [-6.147, 1.732, 14.79], [-8.396, -0.473, 14.793], [-2.278, 9.282, 14.789], [-4.511, 7.028, 14.786], [-6.84, 4.846, 14.781], [-9.148, 2.697, 14.79], [-1.779, -0.44, 12.218], [-2.541, 2.641, 12.218], [-4.828, 0.44, 12.218], [-7.116, -1.761, 12.218], [-9.403, -3.962, 12.218], [-3.304, 5.722, 12.218], [-5.591, 3.521, 12.218], [-7.878, 1.32, 12.218], [-0.254, 4.842, 12.218], [-4.066, 8.803, 12.218], [-6.353, 6.602, 12.218], [-8.64, 4.402, 12.218], [-1.016, 7.923, 12.218], [0.0, 0.0, 9.618], [-0.762, 3.081, 9.618], [-3.05, 0.88, 9.618], [-5.337, -1.32, 9.618], [-7.624, -3.521, 9.618], [-1.525, 6.162, 9.618], [-3.812, 3.962, 9.618], [-6.099, 1.761, 9.618], [-8.386, -0.44, 9.618], [-2.287, 9.243, 9.618], [-4.574, 7.043, 9.618], [-6.862, 4.842, 9.618], [-9.149, 2.641, 9.618], [-1.779, -0.44, 7.0], [-2.541, 2.641, 7.0], [-4.828, 0.44, 7.0], [-7.116, -1.761, 7.0], [-9.403, -3.962, 7.0], [-3.304, 5.722, 7.0], [-5.591, 3.521, 7.0], [-7.878, 1.32, 7.0], [-0.254, 4.842, 7.0], [-4.066, 8.803, 7.0], [-6.353, 6.602, 7.0], [-8.64, 4.402, 7.0], [-1.016, 7.923, 7.0]]}, "structure_after_dft": {"cell_A": [[0.0, 11.444, 0.0], [-9.911, -5.722, 0.0], [0.0, 0.0, 27.9]], "symbols": ["Mo", "Se", "Se", "Mo", "Se", "Se", "Mo", "Se", "Se", "Mo", "Se", "Se", "Mo", "Se", "Se", "Mo", "Se", "Se", "Mo", "Se", "Se", "Mo", "Se", "Se", "Mo", "Se", "Se", "Mo", "Se", "Se", "Mo", "Se", "Se", "Mo", "Se", "Se", "Mg", "Mg", "Mg", "Mg", "Mg", "Mg", "Mg", "Mg", "Mg", "Mg", "Mg", "Mg", "Mg", "Mg", "Mg", "Mg", "Mg", "Mg", "Mg", "Mg", "Mg", "Mg", "Mg", "Mg", "Mg", "Mg", "Mg", "Mg", "Mg", "Mg", "Mg", "Mg", "Mg", "Mg", "Mg", "Mg", "Mg", "Mg", "Mg", "Mg", "Mg", "Mg", "Mg", "Mg", "Mg", "Mg", "Mg", "Mg", "Mg", "Mg", "Mg", "Mg"], "positions_A": [[-12.063, 1.992, 19.299], [-12.052, 3.9, 20.955], [-12.064, 3.894, 17.627], [-8.752, 1.99, 19.282], [-8.744, 3.897, 20.936], [-8.764, 3.891, 17.597], [-10.404, 4.848, 19.292], [-10.4, 6.759, 20.947], [-10.4, 6.757, 17.608], [-12.049, 7.717, 19.295], [-12.061, 9.627, 20.947], [-12.05, 9.62, 17.604], [-7.105, 4.858, 19.272], [-7.109, 6.758, 20.94], [-7.108, 6.785, 17.601], [-8.756, 7.721, 19.29], [-8.753, 9.627, 20.948], [-8.753, 9.639, 17.607], [-10.407, 10.578, 19.296], [-10.401, 12.486, 20.947], [-10.422, 12.476, 17.608], [-3.8, 4.86, 19.286], [-3.807, 6.761, 20.949], [-3.809, 6.773, 17.616], [-5.458, 7.724, 19.294], [-5.454, 9.629, 20.955], [-5.446, 9.639, 17.626], [-7.099, 10.587, 19.296], [-7.096, 12.497, 20.942], [-7.092, 12.486, 17.602], [-3.794, 10.581, 19.304], [-3.796, 12.496, 20.949], [-3.778, 12.48, 17.618], [-5.442, 13.447, 19.283], [-5.455, 15.354, 20.934], [-5.44, 15.352, 17.594], [-0.022, 0.059, 14.79], [-0.783, 3.097, 14.772], [-3.109, 0.893, 14.798], [-5.348, -1.368, 14.797], [-7.601, -3.562, 14.789], [-1.471, 6.19, 14.793], [-3.811, 3.952, 14.777], [-6.152, 1.724, 14.781], [-8.396, -0.483, 14.783], [-2.273, 9.283, 14.796], [-4.508, 7.02, 14.795], [-6.839, 4.836, 14.748], [-9.144, 2.694, 14.781], [-1.779, -0.44, 12.17], [-2.541, 2.641, 12.17], [-4.828, 0.44, 12.17], [-7.116, -1.761, 12.17], [-9.403, -3.962, 12.17], [-3.304, 5.722, 12.17], [-5.591, 3.521, 12.17], [-7.878, 1.32, 12.17], [-0.254, 4.842, 12.17], [-4.066, 8.803, 12.17], [-6.353, 6.602, 12.17], [-8.64, 4.402, 12.17], [-1.016, 7.923, 12.17], [0.0, 0.0, 9.592], [-0.762, 3.081, 9.592], [-3.05, 0.88, 9.592], [-5.337, -1.32, 9.592], [-7.624, -3.521, 9.592], [-1.525, 6.162, 9.592], [-3.812, 3.962, 9.592], [-6.099, 1.761, 9.592], [-8.386, -0.44, 9.592], [-2.287, 9.243, 9.592], [-4.574, 7.043, 9.592], [-6.862, 4.842, 9.592], [-9.149, 2.641, 9.592], [-1.779, -0.44, 6.972], [-2.541, 2.641, 6.972], [-4.828, 0.44, 6.972], [-7.116, -1.761, 6.972], [-9.403, -3.962, 6.972], [-3.304, 5.722, 6.972], [-5.591, 3.521, 6.972], [-7.878, 1.32, 6.972], [-0.254, 4.842, 6.972], [-4.066, 8.803, 6.972], [-6.353, 6.602, 6.972], [-8.64, 4.402, 6.972], [-1.016, 7.923, 6.972]]}}, {"contact_thickness": "5 planes", "contact_strains": [0.0001, 0.0001], "area_A2": 113.42, "weight": 0.5, "values": {"electron_barrier_eV": 0.596, "hole_barrier_eV": 1.209, "work_function_of_slab_underside_eV": 3.951, "vacuum_level_change_on_adding_sheet_eV": 0.475, "rigid_work_of_separation_J_per_m2": 0.441, "spacing_between_outer_planes_A": 2.809}, "largest_force_eV_per_A": 0.004, "structure_from_learned_potential": {"cell_A": [[0.0, 11.444, 0.0], [-9.911, -5.722, 0.0], [0.0, 0.0, 30.49]], "symbols": ["Mo", "Se", "Se", "Mo", "Se", "Se", "Mo", "Se", "Se", "Mo", "Se", "Se", "Mo", "Se", "Se", "Mo", "Se", "Se", "Mo", "Se", "Se", "Mo", "Se", "Se", "Mo", "Se", "Se", "Mo", "Se", "Se", "Mo", "Se", "Se", "Mo", "Se", "Se", "Mg", "Mg", "Mg", "Mg", "Mg", "Mg", "Mg", "Mg", "Mg", "Mg", "Mg", "Mg", "Mg", "Mg", "Mg", "Mg", "Mg", "Mg", "Mg", "Mg", "Mg", "Mg", "Mg", "Mg", "Mg", "Mg", "Mg", "Mg", "Mg", "Mg", "Mg", "Mg", "Mg", "Mg", "Mg", "Mg", "Mg", "Mg", "Mg", "Mg", "Mg", "Mg", "Mg", "Mg", "Mg", "Mg", "Mg", "Mg", "Mg", "Mg", "Mg", "Mg", "Mg", "Mg", "Mg", "Mg", "Mg", "Mg", "Mg", "Mg", "Mg", "Mg", "Mg", "Mg", "Mg"], "positions_A": [[-12.069, 1.989, 21.824], [-12.062, 3.897, 23.49], [-12.065, 3.897, 20.186], [-8.761, 1.989, 21.817], [-8.756, 3.894, 23.481], [-8.765, 3.892, 20.162], [-10.407, 4.85, 21.823], [-10.41, 6.758, 23.486], [-10.405, 6.757, 20.168], [-12.057, 7.717, 21.821], [-12.067, 9.623, 23.484], [-12.06, 9.617, 20.161], [-7.112, 4.855, 21.812], [-7.116, 6.758, 23.482], [-7.114, 6.773, 20.162], [-8.762, 7.718, 21.819], [-8.762, 9.624, 23.484], [-8.76, 9.632, 20.164], [-10.415, 10.576, 21.819], [-10.412, 12.481, 23.484], [-10.425, 12.478, 20.167], [-3.808, 4.854, 21.818], [-3.813, 6.759, 23.486], [-3.812, 6.765, 20.175], [-5.466, 7.717, 21.822], [-5.46, 9.624, 23.488], [-5.455, 9.631, 20.184], [-7.11, 10.584, 21.822], [-7.106, 12.489, 23.483], [-7.103, 12.486, 20.163], [-3.803, 10.579, 21.826], [-3.804, 12.49, 23.486], [-3.793, 12.483, 20.178], [-5.455, 13.445, 21.818], [-5.461, 15.349, 23.48], [-5.452, 15.349, 20.157], [-0.021, 0.062, 17.382], [-0.781, 3.099, 17.38], [-3.103, 0.891, 17.383], [-5.346, -1.352, 17.376], [-7.599, -3.551, 17.391], [-1.479, 6.194, 17.379], [-3.81, 3.956, 17.371], [-6.147, 1.733, 17.377], [-8.396, -0.473, 17.38], [-2.279, 9.282, 17.378], [-4.514, 7.029, 17.376], [-6.84, 4.845, 17.369], [-9.148, 2.696, 17.377], [-1.779, -0.44, 14.809], [-2.541, 2.641, 14.809], [-4.828, 0.44, 14.809], [-7.116, -1.761, 14.809], [-9.403, -3.962, 14.809], [-3.304, 5.722, 14.809], [-5.591, 3.521, 14.809], [-7.878, 1.32, 14.809], [-0.254, 4.842, 14.809], [-4.066, 8.803, 14.809], [-6.353, 6.602, 14.809], [-8.64, 4.402, 14.809], [-1.016, 7.923, 14.809], [0.0, 0.0, 12.216], [-0.762, 3.081, 12.216], [-3.05, 0.88, 12.216], [-5.337, -1.32, 12.216], [-7.624, -3.521, 12.216], [-1.525, 6.162, 12.216], [-3.812, 3.962, 12.216], [-6.099, 1.761, 12.216], [-8.386, -0.44, 12.216], [-2.287, 9.243, 12.216], [-4.574, 7.043, 12.216], [-6.862, 4.842, 12.216], [-9.149, 2.641, 12.216], [-1.779, -0.44, 9.616], [-2.541, 2.641, 9.616], [-4.828, 0.44, 9.616], [-7.116, -1.761, 9.616], [-9.403, -3.962, 9.616], [-3.304, 5.722, 9.616], [-5.591, 3.521, 9.616], [-7.878, 1.32, 9.616], [-0.254, 4.842, 9.616], [-4.066, 8.803, 9.616], [-6.353, 6.602, 9.616], [-8.64, 4.402, 9.616], [-1.016, 7.923, 9.616], [0.0, 0.0, 7.0], [-0.762, 3.081, 7.0], [-3.05, 0.88, 7.0], [-5.337, -1.32, 7.0], [-7.624, -3.521, 7.0], [-1.525, 6.162, 7.0], [-3.812, 3.962, 7.0], [-6.099, 1.761, 7.0], [-8.386, -0.44, 7.0], [-2.287, 9.243, 7.0], [-4.574, 7.043, 7.0], [-6.862, 4.842, 7.0], [-9.149, 2.641, 7.0]]}, "structure_after_dft": {"cell_A": [[0.0, 11.444, 0.0], [-9.911, -5.722, 0.0], [0.0, 0.0, 30.49]], "symbols": ["Mo", "Se", "Se", "Mo", "Se", "Se", "Mo", "Se", "Se", "Mo", "Se", "Se", "Mo", "Se", "Se", "Mo", "Se", "Se", "Mo", "Se", "Se", "Mo", "Se", "Se", "Mo", "Se", "Se", "Mo", "Se", "Se", "Mo", "Se", "Se", "Mo", "Se", "Se", "Mg", "Mg", "Mg", "Mg", "Mg", "Mg", "Mg", "Mg", "Mg", "Mg", "Mg", "Mg", "Mg", "Mg", "Mg", "Mg", "Mg", "Mg", "Mg", "Mg", "Mg", "Mg", "Mg", "Mg", "Mg", "Mg", "Mg", "Mg", "Mg", "Mg", "Mg", "Mg", "Mg", "Mg", "Mg", "Mg", "Mg", "Mg", "Mg", "Mg", "Mg", "Mg", "Mg", "Mg", "Mg", "Mg", "Mg", "Mg", "Mg", "Mg", "Mg", "Mg", "Mg", "Mg", "Mg", "Mg", "Mg", "Mg", "Mg", "Mg", "Mg", "Mg", "Mg", "Mg", "Mg"], "positions_A": [[-12.064, 1.996, 21.899], [-12.052, 3.904, 23.556], [-12.065, 3.899, 20.228], [-8.753, 1.995, 21.882], [-8.746, 3.902, 23.536], [-8.765, 3.896, 20.196], [-10.404, 4.853, 21.892], [-10.401, 6.764, 23.547], [-10.401, 6.762, 20.207], [-12.051, 7.722, 21.894], [-12.061, 9.632, 23.547], [-12.051, 9.624, 20.202], [-7.105, 4.862, 21.872], [-7.11, 6.762, 23.54], [-7.108, 6.789, 20.2], [-8.757, 7.726, 21.889], [-8.754, 9.632, 23.548], [-8.754, 9.643, 20.205], [-10.408, 10.583, 21.895], [-10.402, 12.49, 23.547], [-10.424, 12.481, 20.207], [-3.801, 4.864, 21.886], [-3.808, 6.765, 23.549], [-3.809, 6.777, 20.216], [-5.459, 7.728, 21.895], [-5.455, 9.633, 23.555], [-5.447, 9.643, 20.226], [-7.1, 10.591, 21.895], [-7.098, 12.501, 23.542], [-7.094, 12.491, 20.202], [-3.795, 10.585, 21.904], [-3.797, 12.501, 23.55], [-3.78, 12.484, 20.218], [-5.443, 13.451, 21.883], [-5.456, 15.358, 23.535], [-5.442, 15.355, 20.192], [-0.023, 0.058, 17.405], [-0.783, 3.097, 17.388], [-3.108, 0.894, 17.409], [-5.348, -1.368, 17.406], [-7.603, -3.562, 17.404], [-1.472, 6.19, 17.406], [-3.811, 3.954, 17.396], [-6.151, 1.725, 17.398], [-8.396, -0.484, 17.399], [-2.273, 9.282, 17.406], [-4.51, 7.021, 17.407], [-6.839, 4.835, 17.372], [-9.144, 2.692, 17.398], [-1.779, -0.44, 14.787], [-2.541, 2.641, 14.787], [-4.828, 0.44, 14.787], [-7.116, -1.761, 14.787], [-9.403, -3.962, 14.787], [-3.304, 5.722, 14.787], [-5.591, 3.521, 14.787], [-7.878, 1.32, 14.787], [-0.254, 4.842, 14.787], [-4.066, 8.803, 14.787], [-6.353, 6.602, 14.787], [-8.64, 4.402, 14.787], [-1.016, 7.923, 14.787], [0.0, 0.0, 12.177], [-0.762, 3.081, 12.177], [-3.05, 0.88, 12.177], [-5.337, -1.32, 12.177], [-7.624, -3.521, 12.177], [-1.525, 6.162, 12.177], [-3.812, 3.962, 12.177], [-6.099, 1.761, 12.177], [-8.386, -0.44, 12.177], [-2.287, 9.243, 12.177], [-4.574, 7.043, 12.177], [-6.862, 4.842, 12.177], [-9.149, 2.641, 12.177], [-1.779, -0.44, 9.573], [-2.541, 2.641, 9.573], [-4.828, 0.44, 9.573], [-7.116, -1.761, 9.573], [-9.403, -3.962, 9.573], [-3.304, 5.722, 9.573], [-5.591, 3.521, 9.573], [-7.878, 1.32, 9.573], [-0.254, 4.842, 9.573], [-4.066, 8.803, 9.573], [-6.353, 6.602, 9.573], [-8.64, 4.402, 9.573], [-1.016, 7.923, 9.573], [0.0, 0.0, 6.955], [-0.762, 3.081, 6.955], [-3.05, 0.88, 6.955], [-5.337, -1.32, 6.955], [-7.624, -3.521, 6.955], [-1.525, 6.162, 6.955], [-3.812, 3.962, 6.955], [-6.099, 1.761, 6.955], [-8.386, -0.44, 6.955], [-2.287, 9.243, 6.955], [-4.574, 7.043, 6.955], [-6.862, 4.842, 6.955], [-9.149, 2.641, 6.955]]}}], "run_times": ["starting structure from the learned potential PET-MAD, 2 runs (88 to 101 atoms): 32 to 38 s each on 16 vCPUs (AMD EPYC).", "r²SCAN+rVV10 relaxation in our DFT code (88 atoms): 647 s on 16 vCPUs (AMD EPYC).", "r²SCAN+rVV10 single point in our DFT code, 2 runs (88 to 101 atoms): 236 to 250 s each on 60 vCPUs (Intel Xeon).", "r²SCAN+rVV10 single points on the whole and its two parts in our DFT code (88 atoms): 183 s on 16 vCPUs (AMD EPYC).", "r²SCAN+rVV10 relaxation in our DFT code (101 atoms): 413 s on 60 vCPUs (Intel Xeon).", "r²SCAN+rVV10 single points on the whole and its two parts in our DFT code (101 atoms): 100 s on 60 vCPUs (AMD EPYC)."]}